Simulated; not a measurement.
{"material": "amorphous Zn₅₃Hf₁₇Sn₁₆In₁₄ oxide", "family": "amorphous oxide semiconductors", "design": {"base": "Zn", "second": "In", "second_percent": 14, "third": "Hf", "third_percent": 17, "fourth": "Sn", "fourth_percent": 16}, "nominal_atomic_percent": {"Hf": 7.08, "In": 5.83, "O": 58.33, "Sn": 6.67, "Zn": 22.08}, "method": "One cell of this glass, which learned potentials quenched from the melt and DFT then relaxed. One cell's values scatter about the glass's. Springs kept the hot anions from pairing. So fast a quench leaves more disorder than a real glass has, and the composition may really crystallise or unmix. VASP then calculated the cells in r²SCAN+rVV10 at one k-point, without spin. A learned potential proposes how the ions follow a strain or a field, and directions in which it slides are pinned. That can leave one cell's modulus a fifth too high. The moduli are Voigt's averages, an upper bound. Neighbours are counted within 1.32 times the cation's usual distance to its three nearest anions, and their means are over the cations. The mean bond length averages each kind of bond's median. The formation energy is from the elements' crystals and molecules, with no correction. The electrons' responses are plain r²SCAN's. The spectrum is of independent electrons on a finer mesh, with the empty bands raised by HSE06's shift. Tauc's line is fitted where α is 30,000 to 200,000 per cm, and no gap is given where it ends well below the cells' lowest transitions. The index is at 633 nm, from ε∞ in a finite field, with that spectrum's dispersion.", "check_against_measurements": {"summary": "Against measurements on dense films and bulk glasses of oxides and oxynitrides, this method's mean error, and its root-mean-square error in a change, were: density 1% low and 5% (45 cases); Young's modulus 18% low and 21% (29 cases); index 1% high and 3% (34 cases); dielectric constant κ 3% low and 37% (76 cases); Tauc gap 13% low and 23% (31 cases, and 1 with no value). Over amorphous materials of all sorts, they were 1% high and 2% for 50 bond lengths, and 1% high and 13% for 53 coordination numbers. No formation energy or thermal conductivity was compared.", "properties": {"density": {"bar": "met", "least_change_taken_as_resolved": "12%"}, "Young's modulus": {"bar": "missed, with an error in a change of 21% (23% among films), against a bar of 11% and 64% for predicting no change", "least_change_taken_as_resolved": "26%"}, "refractive index": {"bar": "missed, with an error in a change of 4.1% among films, against a bar of 3.5% and 19% for predicting no change", "least_change_taken_as_resolved": "7%"}, "dielectric constant κ": {"bar": "missed, with an error in a change of 37% (45% among films), against a bar of 15% and 90% for predicting no change", "least_change_taken_as_resolved": "57%"}, "mean bond length": {"bar": "missed, with an error in a change of 2.7% among films, against a bar of 2% and 22% for predicting no change", "least_change_taken_as_resolved": "4%"}, "mean coordination number": {"bar": "missed, with an error in a change of 13% (15% among films), against a bar of 10% and 69% for predicting no change", "least_change_taken_as_resolved": "17%"}}}, "atoms_in_the_cell": {"Hf": 7, "In": 6, "O": 59, "Sn": 7, "Zn": 22}, "density_g_per_cm3": 6.982, "youngs_modulus_gpa": 126.05, "mean_coordination": 5.214, "mean_bond_length_angstrom": 2.066, "formation_energy_ev_per_atom": -2.1, "bulk_modulus_gpa": 131.307, "shear_modulus_gpa": 47.033, "failures": [], "structure_from_the_learned_potential": {"cubic_cell_side_angstrom": 10.702, "positions_angstrom": {"Hf": [[10.315, 1.653, 10.47], [1.241, 6.296, 7.238], [1.259, 1.323, 5.113], [6.309, 8.534, 5.204], [4.18, 1.169, 1.259], [2.212, 1.137, 8.523], [3.495, 3.769, 7.052]], "In": [[7.022, 9.815, 2.256], [8.888, 5.224, 8.748], [9.569, 4.903, 1.57], [3.188, 6.933, 9.843], [4.108, 4.836, 1.493], [6.737, 5.144, 3.819]], "O": [[0.575, 2.608, 8.823], [2.251, 2.134, 6.666], [8.383, 1.103, 6.122], [8.647, 3.657, 7.499], [3.498, 10.428, 7.705], [4.713, 7.938, 8.82], [10.589, 10.651, 4.302], [3.385, 0.458, 10.223], [0.471, 0.989, 1.524], [4.854, 6.938, 1.204], [7.237, 6.666, 5.13], [4.752, 7.533, 6.062], [6.553, 10.24, 8.985], [10.394, 6.732, 0.909], [6.2, 4.394, 1.851], [6.275, 2.163, 8.198], [7.402, 7.8, 10.595], [2.362, 8.304, 0.72], [2.136, 7.586, 5.81], [0.689, 5.007, 2.899], [2.338, 5.584, 0.569], [5.501, 8.746, 3.373], [7.789, 0.989, 3.086], [4.45, 5.016, 3.715], [5.267, 4.692, 7.166], [5.848, 2.018, 0.292], [0.849, 0.085, 9.739], [7.888, 6.36, 2.328], [2.427, 10.339, 5.034], [3.206, 2.934, 1.314], [0.203, 7.923, 3.291], [9.502, 8.68, 9.075], [5.358, 9.972, 0.994], [0.129, 5.671, 8.836], [0.492, 0.459, 7.08], [8.162, 4.858, 10.632], [9.07, 1.042, 8.933], [0.189, 3.527, 0.533], [2.687, 5.324, 8.388], [1.79, 7.98, 8.378], [8.027, 9.089, 4.112], [2.054, 2.564, 3.799], [2.285, 4.94, 5.858], [7.557, 9.034, 6.778], [7.562, 6.629, 7.95], [3.07, 10.453, 2.228], [10.36, 5.804, 6.049], [7.01, 3.375, 4.956], [5.764, 10.588, 5.566], [8.58, 3.596, 2.856], [8.471, 1.789, 0.583], [4.514, 2.426, 5.677], [3.42, 2.778, 8.831], [5.18, 5.087, 10.179], [10.451, 2.764, 5.436], [8.97, 9.436, 1.604], [5.306, 1.93, 2.897], [10.271, 8.605, 6.211], [2.862, 7.429, 3.204]], "Sn": [[9.799, 2.012, 7.355], [4.03, 8.646, 2.023], [6.656, 6.077, 0.576], [7.572, 8.535, 8.722], [1.357, 6.786, 1.995], [7.115, 2.54, 1.851], [1.028, 8.895, 4.806]], "Zn": [[6.78, 3.505, 6.88], [3.91, 3.138, 3.96], [9.024, 10.047, 5.569], [8.729, 2.535, 4.542], [8.888, 7.018, 6.089], [7.279, 1.296, 9.7], [9.462, 8.214, 0.196], [9.716, 0.265, 2.57], [4.698, 9.906, 9.446], [6.743, 0.5, 7.192], [1.352, 2.978, 2.04], [6.151, 1.578, 4.647], [1.302, 4.404, 9.786], [5.55, 6.49, 7.625], [0.293, 9.409, 8.138], [5.226, 3.275, 9.48], [3.512, 6.407, 4.817], [8.999, 7.831, 2.962], [3.371, 8.54, 7.188], [0.564, 4.576, 4.804], [3.96, 0.52, 5.98], [1.736, 10.24, 0.705]]}}, "structure_relaxed_by_dft": {"cubic_cell_side_angstrom": 10.7, "positions_angstrom": {"Hf": [[10.308, 1.651, 10.469], [1.232, 6.304, 7.229], [1.261, 1.328, 5.117], [6.293, 8.534, 5.205], [4.176, 1.177, 1.268], [2.222, 1.139, 8.523], [3.489, 3.774, 7.051]], "In": [[7.018, 9.831, 2.265], [8.893, 5.222, 8.744], [9.574, 4.905, 1.568], [3.175, 6.935, 9.827], [4.111, 4.84, 1.486], [6.717, 5.15, 3.827]], "O": [[0.57, 2.604, 8.817], [2.272, 2.129, 6.663], [8.375, 1.11, 6.114], [8.637, 3.644, 7.511], [3.498, 10.429, 7.702], [4.713, 7.942, 8.823], [10.586, 10.653, 4.315], [3.381, 0.478, 10.222], [0.475, 0.991, 1.522], [4.866, 6.933, 1.215], [7.226, 6.666, 5.131], [4.746, 7.525, 6.063], [6.55, 10.234, 8.993], [10.396, 6.734, 0.904], [6.203, 4.387, 1.855], [6.255, 2.146, 8.196], [7.407, 7.793, 10.598], [2.37, 8.307, 0.711], [2.132, 7.593, 5.805], [0.688, 5.018, 2.897], [2.339, 5.588, 0.563], [5.505, 8.747, 3.369], [7.784, 0.993, 3.101], [4.445, 5.017, 3.707], [5.269, 4.679, 7.166], [5.841, 2.012, 0.292], [0.846, 0.085, 9.732], [7.892, 6.348, 2.334], [2.431, 10.341, 5.039], [3.201, 2.944, 1.323], [0.216, 7.952, 3.27], [9.494, 8.661, 9.067], [5.356, 9.974, 0.99], [0.137, 5.664, 8.83], [0.499, 0.466, 7.073], [8.166, 4.854, 10.63], [9.067, 1.028, 8.925], [0.181, 3.523, 0.526], [2.692, 5.339, 8.372], [1.786, 7.984, 8.374], [8.02, 9.082, 4.117], [2.048, 2.582, 3.807], [2.281, 4.944, 5.858], [7.545, 9.036, 6.779], [7.559, 6.622, 7.945], [3.077, 10.45, 2.233], [10.352, 5.794, 6.048], [7.019, 3.386, 4.941], [5.767, 10.578, 5.56], [8.608, 3.577, 2.841], [8.467, 1.773, 0.585], [4.531, 2.426, 5.68], [3.398, 2.802, 8.845], [5.186, 5.091, 10.172], [10.452, 2.758, 5.436], [8.959, 9.446, 1.604], [5.306, 1.922, 2.896], [10.263, 8.594, 6.212], [2.869, 7.42, 3.194]], "Sn": [[9.791, 2.008, 7.351], [4.036, 8.642, 2.021], [6.662, 6.072, 0.58], [7.561, 8.527, 8.723], [1.361, 6.792, 1.988], [7.121, 2.54, 1.852], [1.02, 8.902, 4.811]], "Zn": [[6.776, 3.487, 6.872], [3.921, 3.132, 3.961], [9.012, 10.042, 5.573], [8.736, 2.536, 4.532], [8.876, 7.011, 6.092], [7.271, 1.291, 9.704], [9.457, 8.22, 0.201], [9.726, 0.262, 2.581], [4.696, 9.908, 9.464], [6.745, 0.483, 7.198], [1.345, 2.979, 2.041], [6.166, 1.573, 4.645], [1.319, 4.389, 9.776], [5.55, 6.481, 7.62], [0.282, 9.417, 8.145], [5.222, 3.272, 9.477], [3.502, 6.401, 4.813], [8.997, 7.828, 2.97], [3.372, 8.547, 7.184], [0.567, 4.563, 4.8], [3.971, 0.521, 5.975], [1.732, 10.232, 0.709]]}}, "run_times": ["melt and quench on the learned potential PET-MAD-S 1.6 (with VASP's single points, to correct its pressure), 6 runs (98 to 103 atoms): 2,715 to 4,823 s each on 16 vCPUs (AMD EPYC, Intel Xeon).", "r²SCAN+rVV10 relaxation in VASP, 6 runs (98 to 103 atoms): 828 to 4,248 s each on 16 vCPUs (AMD EPYC, Intel Xeon).", "r²SCAN response to a field in VASP, 4 runs (98 to 103 atoms): 1,374 to 3,523 s each on 16 vCPUs (AMD EPYC).", "r²SCAN+rVV10 force constants in VASP, 4 runs (98 to 103 atoms): 1,805 to 2,968 s each on 16 vCPUs (AMD EPYC, Intel Xeon).", "r²SCAN+rVV10 elastic constants in VASP, 6 runs (98 to 103 atoms): 2,825 to 6,615 s each on 16 vCPUs (AMD EPYC).", "HSE06 levels in VASP, 4 runs (98 to 103 atoms): 276 to 466 s each on 16 vCPUs (AMD EPYC, Intel Xeon).", "r²SCAN optical spectrum in VASP, 4 runs (98 to 103 atoms): 2,363 to 3,263 s each on 16 vCPUs (AMD EPYC)."]}